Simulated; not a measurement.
{"formula": "Er2Ti2O7", "space_group": "Fd-3m", "property": "phonon spectrum", "method": {"name": "harmonic phonons by finite displacements in r²SCAN", "program": "Our DFT code for the forces and phonopy 4.13 for the interpolation, with our own scripts for the force constants and sums", "known_error": "In our tests of r²SCAN on insulators without moments, the highest optical frequency at Γ, without any longitudinal shift, was typically 1.3% from the measured one (91 crystals) and the entropy at 298 K 1.2% (62), with nine in ten within about 6 and 4%, but one soft polar mode was 30% too low."}, "notes": ["The force constants are from frozen waves at 3 distinct wavevectors, on a superlattice that is at least 14 Å across.", "The LO–TO splitting is from Born charges and ε∞ found by perturbation theory in our DFT code with r²SCAN.", "The sums over the modes are given whether or not the crystal survives to each temperature, and leave out anharmonicity and thermal expansion.", "The sums also lack the part of the 4f electrons that are held in the core.", "An instability between the calculated wavevectors could be missed, as could a weak one to a uniform strain.", "The Debye temperature is that of a Debye spectrum with the same mean frequency, and can lie far from the usual one, which rests on the sound waves.", "The dispersion's lines are in the reciprocal axes of the conventional cell, and run from Γ up to the wave that doubles the primitive cell. A point with * is interpolated, which is least sure for the lowest branches, and can make a real mode imaginary. At ζ = 0 the longitudinal modes have their shift for that direction.", "Our tests of these vibrations against measurement had no crystal with a partly filled 4f shell in the core.", "The remaining notes are on the crystal's structure and ground state.", "Er is calculated as trivalent, with its 4f electrons held in the core, so their moment and levels are left out. Its PAW file is pslibrary's, regenerated with an added f projector that was set by agreement with VASP.", "The gap in r²SCAN is usually too narrow, but the 4f levels that are left out, above all Pr's and Tb's, can really lie inside a wide gap, and make the real one narrower still."], "caution": "The crystal's structure or ground state is in some doubt; see the notes after the results.", "values": {"has_imaginary_modes": false, "highest_frequency_cm-1": 825, "optical_frequencies_at_gamma_cm-1": [19, 19, 19, 62, 62, 62, 62, 62, 62, 64, 64, 96, 96, 96, 161, 161, 161, 177, 177, 231, 231, 231, 240, 266, 266, 266, 302, 302, 302, 311, 311, 311, 333, 333, 367, 372, 372, 372, 412, 440, 440, 440, 455, 455, 455, 484, 484, 514, 548, 548, 548, 559, 559, 559, 585, 585, 585, 600, 600, 600, 797, 797, 797], "frequencies_at_zone_boundary_cm-1": {"L": [25, 48, 48, 51, 51, 58, 63, 63, 71, 71, 95, 116, 116, 159, 174, 174, 180, 180, 202, 205, 205, 219, 220, 230, 230, 264, 280, 288, 288, 292, 295, 295, 322, 322, 333, 366, 367, 367, 373, 373, 397, 397, 397, 421, 442, 442, 466, 466, 468, 483, 484, 484, 561, 571, 592, 592, 592, 592, 598, 605, 605, 605, 706, 803, 803, 815], "X": [38, 38, 48, 48, 54, 54, 62, 62, 98, 98, 114, 114, 148, 148, 173, 173, 200, 200, 214, 214, 220, 220, 226, 226, 256, 256, 281, 281, 290, 290, 315, 315, 324, 324, 354, 354, 358, 358, 376, 376, 387, 387, 422, 422, 427, 427, 432, 432, 478, 478, 483, 483, 575, 575, 576, 576, 602, 602, 605, 605, 608, 608, 762, 762, 813, 813]}, "dispersion_cm-1": {"(ζ, 0, 0)": {"ζ = 0": [0, 0, 0, 19, 19, 19, 62, 62, 62, 62, 62, 64, 64, 76, 96, 96, 136, 161, 161, 177, 177, 221, 231, 231, 240, 266, 266, 266, 302, 302, 302, 311, 311, 311, 313, 333, 333, 367, 372, 372, 412, 439, 440, 440, 455, 455, 455, 484, 484, 514, 539, 548, 548, 559, 559, 559, 585, 585, 585, 600, 600, 600, 731, 797, 797, 797], "ζ = 1/2*": [30, 30, 30, 39, 39, 60, 63, 63, 79, 83, 108, 108, 135, 156, 156, 156, 170, 173, 173, 182, 184, 218, 218, 219, 221, 260, 260, 283, 295, 300, 307, 307, 310, 333, 339, 339, 351, 351, 355, 369, 403, 434, 435, 443, 443, 446, 446, 450, 479, 494, 505, 505, 564, 574, 575, 575, 592, 593, 593, 600, 606, 606, 735, 790, 804, 804], "ζ = 1": [38, 38, 48, 48, 54, 54, 62, 62, 98, 98, 114, 114, 148, 148, 173, 173, 200, 200, 214, 214, 220, 220, 226, 226, 256, 256, 281, 281, 290, 290, 315, 315, 324, 324, 354, 354, 358, 358, 376, 376, 387, 387, 422, 422, 427, 427, 432, 432, 478, 478, 483, 483, 575, 575, 576, 576, 602, 602, 605, 605, 608, 608, 762, 762, 813, 813]}, "(ζ, ζ, 0)": {"ζ = 0": [0, 0, 0, 19, 19, 19, 62, 62, 62, 62, 62, 64, 64, 76, 96, 96, 136, 161, 161, 177, 177, 221, 231, 231, 240, 266, 266, 266, 302, 302, 302, 311, 311, 311, 313, 333, 333, 367, 372, 372, 412, 439, 440, 440, 455, 455, 455, 484, 484, 514, 539, 548, 548, 559, 559, 559, 585, 585, 585, 600, 600, 600, 731, 797, 797, 797], "ζ = 1/2*": [29, 41, 52, 53, 53, 59, 60, 64, 83, 114, 116, 144, 150, 152, 164, 167, 174, 181, 184, 198, 206, 209, 234, 235, 244, 248, 258, 275, 281, 291, 308, 312, 316, 323, 338, 355, 358, 367, 368, 369, 389, 406, 407, 426, 433, 452, 461, 461, 474, 484, 486, 487, 561, 575, 584, 586, 593, 595, 599, 604, 607, 609, 721, 786, 804, 822], "ζ = 1": [38, 38, 48, 48, 54, 54, 62, 62, 98, 98, 114, 114, 148, 148, 173, 173, 200, 200, 214, 214, 220, 220, 226, 226, 256, 256, 281, 281, 290, 290, 315, 315, 324, 324, 354, 354, 358, 358, 376, 376, 387, 387, 422, 422, 427, 427, 432, 432, 478, 478, 483, 483, 575, 575, 576, 576, 602, 602, 605, 605, 608, 608, 762, 762, 813, 813]}, "(ζ, ζ, ζ)": {"ζ = 0": [0, 0, 0, 19, 19, 19, 62, 62, 62, 62, 62, 64, 64, 76, 96, 96, 136, 161, 161, 177, 177, 221, 231, 231, 240, 266, 266, 266, 302, 302, 302, 311, 311, 311, 313, 333, 333, 367, 372, 372, 412, 439, 440, 440, 455, 455, 455, 484, 484, 514, 539, 548, 548, 559, 559, 559, 585, 585, 585, 600, 600, 600, 731, 797, 797, 797], "ζ = 1/4*": [21, 39, 39, 42, 42, 60, 63, 63, 67, 67, 74, 110, 110, 127, 157, 157, 161, 176, 176, 180, 180, 211, 211, 224, 238, 242, 277, 277, 292, 292, 293, 314, 322, 322, 322, 351, 351, 362, 362, 367, 404, 433, 435, 435, 444, 444, 459, 470, 470, 496, 514, 514, 559, 560, 580, 580, 591, 591, 593, 599, 603, 603, 720, 800, 800, 806], "ζ = 1/2": [25, 48, 48, 51, 51, 58, 63, 63, 71, 71, 95, 116, 116, 159, 174, 174, 180, 180, 202, 205, 205, 219, 220, 230, 230, 264, 280, 288, 288, 292, 295, 295, 322, 322, 333, 366, 367, 367, 373, 373, 397, 397, 397, 421, 442, 442, 466, 466, 468, 483, 484, 484, 561, 571, 592, 592, 592, 592, 598, 605, 605, 605, 706, 803, 803, 815]}}, "density_of_states": {"bin_width_cm-1": 50, "percent_of_modes": [5, 9, 6, 9, 9, 8, 8, 8, 8, 8, 1, 10, 5, 0, 1, 2, 3]}, "mean_frequency_cm-1": 341, "mean_frequency_by_element_cm-1": {"Er": 106, "Ti": 279, "O": 426}, "debye_temperature_of_the_mean_frequency_K": 655, "widest_gap_cm-1": 93, "branch_groups": [{"branches": 62, "range_cm-1": [0, 613], "kinetic_energy_percent": {"O": 62, "Er": 19, "Ti": 19}}, {"branches": 4, "range_cm-1": [706, 825], "kinetic_energy_percent": {"O": 93}}], "zero_point_energy_meV_per_atom": 63.5, "vibrational_free_energy_meV_per_atom": {"50 K": 63, "100 K": 60, "200 K": 49, "298 K": 30, "600 K": -65, "1000 K": -247}, "vibrational_entropy_J_per_K_mol_atoms": {"50 K": 2.8, "100 K": 6.9, "200 K": 15.2, "298 K": 22.2, "600 K": 37.3, "1000 K": 49.5}, "isochoric_heat_capacity_J_per_K_mol_atoms": {"50 K": 4.0, "100 K": 8.5, "200 K": 15.6, "298 K": 19.4, "600 K": 23.2, "1000 K": 24.3}, "isochoric_specific_heat_at_298_K_J_per_g_K": 0.393, "mean_on_site_force_constant_N_per_m": {"Er": 194, "Ti": 292, "O": 202}, "rms_displacement_along_one_axis_at_298_K_Å": {"Er": 0.115, "Ti": 0.097, "O": 0.077}, "rms_displacement_along_one_axis_at_0_K_Å": {"Er": 0.039, "Ti": 0.045, "O": 0.056}}, "measured": ["The measured heat capacity is 19.91 J/(K·mol of atoms), at 298.15 K, by adiabatic calorimetry (Bissengaliyeva et al., Journal of Chemical & Engineering Data, 2022).", "A measured heat capacity is at constant pressure, and so tends to lie above one at constant volume. It also includes any share of the spins and of the conduction electrons.", "Measured: heat capacity 219 J/(mol K), or 19.91 J/(K·mol of atoms) (298.15 K, adiabatic calorimetry).", "Measured: heat capacity 219 J/(mol K) (298.15 K, adiabatic calorimetry).", "Measured: standard entropy 272 J/(mol K) (298.15 K, adiabatic calorimetry).", "Measured: standard entropy 272 J/(mol K), or 24.73 J/(K·mol of atoms) (298.15 K, adiabatic calorimetry)."], "structure": {"origin_choice": 2, "cell": {"a": 10.027}, "sites": [["Er", "16c", 0, 0, 0], ["Ti", "16d", 0.5, 0.5, 0.5], ["O", "8a", 0.125, 0.125, 0.125], ["O", "48f", 0.4185, 0.125, 0.125]], "relaxed_in": "r²SCAN", "starting_structure": "a calculated one from the Materials Project"}, "ground_state": {"method": "r²SCAN", "program": "our DFT code", "energy_above_hull_meV_per_atom": 0, "magnetic_order_without_4f_moments": "none"}, "notes_on_the_results": {"notes": ["The optical frequencies at Γ are without the shift of the longitudinal modes, which takes none above the highest.", "The zone's boundary is listed only where a wave doubles the cell. The softest mode there has 100% of its kinetic energy on Er, and moves the atoms mostly across the wavevector. Er moves furthest.", "The remaining notes are on the crystal's structure and ground state.", "Learned potentials relaxed some other structures of this formula and put them higher, and DFT didn't calculate them, so one may still be lower."]}, "run_times": {"this_property": ["Our DFT code, r²SCAN single point (22 atoms, 4×4×4 k-mesh): 13 s on 4 vCPUs (AMD EPYC).", "Our DFT code, r²SCAN single point, 19 runs: from 13 s (22 atoms, 4×4×4 k-mesh) to 34 s (44 atoms, 32 k-points) on 16 vCPUs (AMD EPYC), summing to 7.2 min.", "Our DFT code, r²SCAN DFPT permittivity and Born charges with their ground state (22 atoms, 4×4×4 k-mesh, 6×6×6 k-mesh for the field's response in a reduced basis): 2.3 min on 16 vCPUs (AMD EPYC).", "phonopy, phonon spectrum and thermal properties from given force constants (22 atoms): 5 s on 4 vCPUs (AMD EPYC).", "phonopy, phonon density of states from given force constants (22 atoms): 3 s on 4 vCPUs (AMD EPYC).", "phonopy, phonon dispersion from given force constants (22 atoms): 3 s on 4 vCPUs (AMD EPYC).", "Together these used 2.6 vCPU-hours."]}}